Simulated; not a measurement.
{"material": "Im-3m Cr(100) on F-43m AlP(110)", "family": "metals on semiconductors and insulators", "design": {"substrate": "AlP", "film": "Cr", "fit": 1}, "method": "One abrupt interface between two stoichiometric slabs in vacuum, at 0 K, with the film strained to the substrate. Indices are on the axes of each space group's standard setting. Each crystal was relaxed beforehand in r²SCAN+rVV10 in VASP. The learned potential PET-MAD ranked its faces and endings, and with D3 chose the arrangement, and but for magnetic metals and some other magnets set the film's thinning and inner displacements and each slab's far face, which DFT holds as they are. r²SCAN+rVV10 in our DFT code (PAW, 480 eV, dipole correction) relaxed up to 6 Å on each side of the interface, and the same atoms of each slab alone, for up to three pairs of endings. The values are those of the pair with the highest work of separation less the cost of its two cuts, which is the potential's less what the bare slabs gain in DFT. Band edges are those of the unstrained bulk crystals in HSE06, plus any spin–orbit shift from r²SCAN in VASP, lined up by the atoms' potentials in each slab's middle, and followed to the interface along any field there.", "check_against_measurements": {"summary": "The barriers were compared with published measurements on 249 pairs, whatever face was measured and with a pair's two barriers related by its measured gap, and were 0.45 eV off for electrons and 0.53 for holes (root mean square), with the largest misses on wide gaps. Their differences between two substrates under one metal beat predicting none, though for electrons only narrowly without the gaps of over 5 eV, but those between two metals on one substrate didn't: they were 0.44 eV off against 0.38, though 70% of those measured at 0.2 eV or more had the right sign. The works were compared with those of 62 pairs, mostly from liquid drops on ceramics or glass and then raised by 28% (the median by which the solid metals' calculated surface energies exceed their liquids' measured surface tensions), and were 0.76 J/m² too high on average, most of all on nitrides, SiC and diamond, and their differences were worse than predicting none (1.04 against 0.54 J/m²). The dipole is unchecked. Where two metals' barriers were calculated to differ by 0.65 eV or more, the measured difference was typically a third of that, so a ranking of metals is the calculation's, and may not hold in real contacts. The 25 electron barriers that were calculated at 0.6 eV or less, with 1.5 eV or more for holes, were 0.5 eV too low on average. About a fifth of the library was added after this comparison: most of its magnets, ordered alloys and semimetals, every crystal of over 24 atoms, and those with Pr, Nd or a noble gas. Eleven electron barriers with those metals, seven of them Cr's, were then 0.77 eV off, or 0.43 without Cr on BN, which was 2.2 eV too low. Three more were stopped unfinished.", "properties": {"electron barrier": {"bar": "missed, with an error in a change of substrate of 0.63 eV, against a bar of 0.40 and 1.31 for predicting no change", "least_change_taken_as_resolved": "0.65 eV"}, "hole barrier": {"bar": "missed, with an error in a change of substrate of 0.80 eV, against a bar of 0.40 and 1.71 for predicting no change", "least_change_taken_as_resolved": "0.8 eV"}}, "failed": {"a barrier's change between two metals on one substrate": "an error of 0.44 eV, against a bar of 0.40 and 0.38 for predicting no change", "work of separation": "an error in a change of 1.04 J/m², against a bar of 0.45 and 0.54 for predicting no change"}}, "known_limit": "Against measurements of liquid metals on crystals with a gap, this method's works of separation did worse than predicting no change. They are those of ideal, clean faces, and can be many times the measured ones, above all on diamond, SiC and nitrides. Our DFT code often warns that a k-mesh, which is shifted off Γ, lacks the crystal's symmetry. For 107 bulk crystals with that warning, the HSE06 gaps were within 0.1 eV of VASP's. Its effect on the slabs is untested.", "warnings": ["r²SCAN makes chromium's moments several times too large, and its real order is a spin-density wave, so these values needn't be real chromium's.", "Chromium's calculated lattice constant is 2.3% over the measured one, so the strains aren't real chromium's.", "Nothing tests how far the two crystals would react in time, or whether this interface could be grown. Other faces, endings or oxygen contents can give very different values."], "caution": "Some of these results are doubtful; see the notes after them.", "substrate": {"formula": "AlP", "space_group": "F-43m", "lattice_lengths_A": [5.464, 5.464, 5.464], "face": "(110)", "cells_in_the_ending": 1, "outer_planes_before_relaxing": "AlP, AlP at 1.9 Å", "on_the_relaxed_bare_face": "each element's outermost atom lies at a depth of 0.0 Å for P and 0.6 Å for Al", "hse06_gap_eV": 2.27, "r2scan_rvv10_gap_without_spin_orbit_coupling_eV": 1.86, "spin_orbit_coupling_included": false, "bare_ionisation_energy_eV": 6.29, "bare_electron_affinity_eV": 4.03}, "film": {"formula": "Cr", "space_group": "Im-3m", "lattice_lengths_A": [2.951, 2.951, 2.951], "face": "(100)", "cells_in_the_ending": 1, "outer_planes_before_relaxing": "Cr, Cr at 1.5 Å, Cr at 3.0 Å", "space_group_note": "The group is that without the spins. The cell was relaxed in a magnetic order of lower symmetry.", "note": "The lattice lengths are the unstrained crystal's, and the bare levels the strained film's.", "bare_work_function_eV": 3.85}, "fit": "12 cells of Cr(100) on 5 of AlP(110), with [01-3] along [1-11], in 105.5 Å² and 196 atoms; the film is strained by +3.5% and −2.4% in the plane and −0.6% along its normal", "values": {"electron_barrier_eV": 0.78, "hole_barrier_eV": 1.48, "work_of_separation_J_per_m2": 2.1, "shortest_distance_across_A": 2.35, "interface_dipole_eV": -0.96}, "standard_errors": {}, "definitions": {"electron_barrier_eV": "The substrate's conduction edge less the Fermi level.", "hole_barrier_eV": "The Fermi level less the substrate's valence edge.", "work_of_separation_J_per_m2": "The energy to part the interface into two relaxed slabs, with the film still strained.", "shortest_distance_across_A": "The shortest distance between an atom of the substrate and one of the film.", "interface_dipole_eV": "How far joining raises the film's levels against the substrate's, from where a common vacuum level puts them."}, "search": ["the learned potential PET-MAD, with D3's dispersion, relaxed 32 placings, and has a work of separation of 3.22 J/m² for this one", "AlP ends, before relaxing and in one cell of its face, in AlP, AlP at 1.9 Å", "Cr ends, before relaxing and in one cell of its face, in Cr, Cr at 1.5 Å, Cr at 3.0 Å", "the potential has no spin, and was given V in place of Cr", "in the search, magnetic Cr kept its bulk's structure throughout"], "other_endings": [], "bonding": "shortest distance across 2.35 Å (Cr–P, the film's atom first); contacts within 1.17 times their covalent radii and 0.7 Å of both atoms' shortest: Cr–P 22.7 per nm² at 2.35–2.85 Å, Cr–Al 23.7 per nm² at 2.50–3.00 Å", "magnetism": ["bulk Cr is antiferromagnetic, with 2.7 µB on Cr, which came lowest from 3 collinear starts in VASP's r²SCAN before it was relaxed, by 293 meV for each magnetic atom; longer and non-collinear orders weren't tried, and the real crystal's may differ", "in our DFT code's spheres, which differ from VASP's, its magnetic atoms nearest the interface have 2.1 to 3.0 µB on Cr, against 3.3 µB on Cr at the bare face; inside the slab they have 2.5 µB on Cr", "Cr's cells are counted as magnetic ones, and its slab's moments needn't cancel", "with spins started as in the bulk, the joined cell has −8.6 µB, and its parts 0.0"], "moments_of_the_structures_atoms_bohr_magnetons": [-0.0, -0.0, -0.0, -0.0, -0.0, 0.0, 0.0, -0.0, -0.0, 0.0, -0.0, -0.0, -0.0, 0.0, 0.0, -0.0, -0.02, -0.02, -0.05, -0.1, -0.0, -0.0, -0.0, 0.0, 0.0, -0.0, -0.0, 0.0, 0.0, -0.0, -0.0, 0.0, 0.0, -0.0, 0.0, 0.0, 0.0, -0.0, -0.03, -0.08, -0.0, -0.0, -0.0, -0.0, -0.0, -0.0, -0.0, -0.0, -0.0, -0.0, -0.0, -0.0, 0.0, -0.0, -0.0, 0.0, -0.01, -0.01, -0.02, -0.11, -0.0, 0.0, 0.0, -0.0, -0.0, 0.0, 0.0, -0.0, -0.0, 0.0, 0.0, -0.0, -0.0, 0.0, 0.01, -0.01, 0.0, 0.01, -0.02, -0.04, -0.0, 0.0, 0.0, -0.0, -0.0, 0.0, 0.0, -0.0, -0.0, 0.0, 0.0, -0.0, -0.0, 0.0, 0.01, -0.0, -0.01, 0.04, -0.04, -0.11, -3.29, 2.65, -2.49, 2.53, -2.55, 2.53, -2.57, 2.66, -3.29, 2.65, -2.47, 2.54, -2.5, 2.57, -2.37, 2.47, -3.3, 2.65, -2.5, 2.54, -2.56, 2.56, -2.57, 2.76, -3.29, 2.65, -2.47, 2.54, -2.5, 2.53, -2.41, 3.03, -3.28, 2.65, -2.47, 2.54, -2.5, 2.55, -2.41, 2.6, -3.28, 2.65, -2.47, 2.54, -2.49, 2.53, -2.4, 2.32, -3.29, 2.65, -2.47, 2.53, -2.5, 2.52, -2.3, 2.13, -3.29, 2.65, -2.48, 2.53, -2.53, 2.51, -2.39, 2.06, -3.28, 2.65, -2.47, 2.53, -2.49, 2.52, -2.35, 2.1, -3.29, 2.65, -2.48, 2.53, -2.52, 2.53, -2.44, 2.15, -3.28, 2.65, -2.47, 2.54, -2.52, 2.53, -2.53, 2.46, -3.29, 2.65, -2.48, 2.54, -2.55, 2.55, -2.66, 2.74], "structure": {"cell_A": [[-7.727, 5.464, 0.0], [-3.863, -10.927, 0.0], [0.0, 0.0, 43.2]], "symbols": "Al P Al P Al P Al P Al P Al P Al P Al P Al P Al P Al P Al P Al P Al P Al P Al P Al P Al P Al P Al P Al P Al P Al P Al P Al P Al P Al P Al P Al P Al P Al P Al P Al P Al P Al P Al P Al P Al P Al P Al P Al P Al P Al P Al P Al P Al P Al P Al P Al P Al P Cr Cr Cr Cr Cr Cr Cr Cr Cr Cr Cr Cr Cr Cr Cr Cr Cr Cr Cr Cr Cr Cr Cr Cr Cr Cr Cr Cr Cr Cr Cr Cr Cr Cr Cr Cr Cr Cr Cr Cr Cr Cr Cr Cr Cr Cr Cr Cr Cr Cr Cr Cr Cr Cr Cr Cr Cr Cr Cr Cr Cr Cr Cr Cr Cr Cr Cr Cr Cr Cr Cr Cr Cr Cr Cr Cr Cr Cr Cr Cr Cr Cr Cr Cr Cr Cr Cr Cr Cr Cr Cr Cr Cr Cr Cr Cr", "substrate_atoms": 100, "positions_from_the_learned_potential_A": [[-5.8, -3.14, 7.6], [-7.73, -4.24, 6.99], [-7.73, -5.46, 9.01], [-5.8, -1.36, 9.11], [-5.79, -2.75, 11.05], [-7.73, -4.12, 11.01], [-7.73, -5.46, 12.95], [-5.8, -1.37, 12.95], [-5.8, -2.73, 14.89], [-7.73, -4.1, 14.89], [-7.73, -5.46, 16.82], [-5.8, -1.37, 16.82], [-5.8, -2.73, 18.75], [-7.73, -4.1, 18.75], [-7.65, -5.62, 20.55], [-5.83, -1.32, 20.68], [-5.82, -2.87, 22.44], [-7.68, -4.3, 22.44], [-7.17, -5.79, 24.29], [-6.0, -2.91, 24.84], [-5.8, 2.33, 7.6], [-7.73, 1.22, 6.99], [-7.73, 0.0, 9.01], [-5.8, 4.1, 9.11], [-5.79, 2.72, 11.05], [-7.73, 1.34, 11.01], [-7.73, 0.0, 12.95], [-9.66, -6.83, 12.95], [-5.8, 2.73, 14.89], [-7.73, 1.37, 14.89], [-7.73, 0.0, 16.82], [-9.66, -6.83, 16.82], [-5.8, 2.73, 18.75], [-7.73, 1.37, 18.75], [-7.77, -0.05, 20.56], [-5.79, 4.09, 20.71], [-5.9, 2.71, 22.65], [-7.85, 1.47, 22.27], [-8.04, 0.62, 24.4], [-6.96, 3.43, 24.8], [-1.94, -3.14, 7.6], [-3.87, -4.24, 6.99], [-3.86, -5.46, 9.01], [-1.93, -1.36, 9.11], [-1.93, -2.75, 11.05], [-3.86, -4.12, 11.01], [-3.86, -5.46, 12.95], [-1.93, -1.37, 12.95], [-1.93, -2.73, 14.89], [-3.86, -4.1, 14.89], [-3.86, -5.46, 16.82], [-1.93, -1.37, 16.82], [-1.93, -2.73, 18.75], [-3.86, -4.1, 18.75], [-3.9, -5.57, 20.62], [-1.91, -1.16, 20.59], [-1.9, -2.45, 22.49], [-3.75, -3.89, 22.23], [-3.18, -4.01, 24.45], [-2.28, -1.2, 24.73], [-5.8, -8.6, 7.6], [-3.87, 1.22, 6.99], [-3.86, 0.0, 9.01], [-5.8, -6.83, 9.11], [-5.79, -8.21, 11.05], [-3.86, 1.34, 11.01], [-3.86, 0.0, 12.95], [-5.8, -6.83, 12.95], [-5.8, -8.2, 14.89], [-3.86, 1.37, 14.89], [-3.86, 0.0, 16.82], [-5.8, -6.83, 16.82], [-5.8, -8.2, 18.75], [-3.86, 1.37, 18.75], [-3.91, 0.08, 20.73], [-5.77, -7.02, 20.87], [-5.9, -8.21, 23.2], [-4.02, 1.25, 22.83], [-5.15, -0.24, 24.4], [-4.17, -6.56, 24.9], [-9.66, -3.14, 7.6], [-3.87, -9.7, 6.99], [-3.86, -10.92, 9.01], [-9.66, -1.36, 9.11], [-9.66, -2.75, 11.05], [-3.86, -9.59, 11.01], [0.0, 0.0, 12.95], [-9.66, -1.37, 12.95], [-9.66, -2.73, 14.89], [-3.86, -9.56, 14.89], [0.0, 0.0, 16.82], [-9.66, -1.37, 16.82], [-9.66, -2.73, 18.75], [-3.86, -9.56, 18.75], [-11.52, -5.37, 20.72], [-9.67, -1.4, 20.68], [-9.53, -2.77, 22.57], [-3.78, -9.59, 22.8], [-9.91, -4.95, 24.39], [-8.95, -1.96, 24.77], [-4.15, 2.51, 36.21], [-6.08, -7.51, 34.74], [-4.15, 2.51, 33.27], [-6.08, -7.51, 31.81], [-4.15, 2.51, 30.34], [-6.08, -7.51, 28.87], [-4.15, 2.51, 27.41], [-6.08, -7.51, 25.94], [-7.04, 3.42, 36.21], [-8.98, -6.6, 34.74], [-7.04, 3.42, 33.27], [-8.98, -6.6, 31.81], [-7.04, 3.42, 30.34], [-8.98, -6.6, 28.87], [-7.04, 3.42, 27.41], [-8.98, -6.6, 25.94], [-2.21, -1.13, 36.21], [-0.28, -0.22, 34.74], [-2.21, -1.13, 33.27], [-0.28, -0.22, 31.81], [-2.21, -1.13, 30.34], [-0.28, -0.22, 28.87], [-2.21, -1.13, 27.41], [-0.28, -0.22, 25.94], [-5.11, -0.22, 36.21], [-3.18, 0.69, 34.74], [-5.11, -0.22, 33.27], [-3.18, 0.69, 31.81], [-5.11, -0.22, 30.34], [-3.18, 0.69, 28.87], [-5.11, -0.22, 27.41], [-3.18, 0.69, 25.94], [-8.01, 0.69, 36.21], [-6.08, 1.6, 34.74], [-8.01, 0.69, 33.27], [-6.08, 1.6, 31.81], [-8.01, 0.69, 30.34], [-6.08, 1.6, 28.87], [-8.01, 0.69, 27.41], [-6.08, 1.6, 25.94], [-3.18, -3.87, 36.21], [-1.25, -2.96, 34.74], [-3.18, -3.87, 33.27], [-1.25, -2.96, 31.81], [-3.18, -3.87, 30.34], [-1.25, -2.96, 28.87], [-3.18, -3.87, 27.41], [-1.25, -2.96, 25.94], [-6.08, -2.96, 36.21], [-4.15, -2.05, 34.74], [-6.08, -2.96, 33.27], [-4.15, -2.05, 31.81], [-6.08, -2.96, 30.34], [-4.15, -2.05, 28.87], [-6.08, -2.96, 27.41], [-4.15, -2.05, 25.94], [-8.98, -2.05, 36.21], [-7.04, -1.13, 34.74], [-8.98, -2.05, 33.27], [-7.04, -1.13, 31.81], [-8.98, -2.05, 30.34], [-7.04, -1.13, 28.87], [-8.98, -2.05, 27.41], [-7.04, -1.13, 25.94], [-4.15, -6.6, 36.21], [-2.21, -5.69, 34.74], [-4.15, -6.6, 33.27], [-2.21, -5.69, 31.81], [-4.15, -6.6, 30.34], [-2.21, -5.69, 28.87], [-4.15, -6.6, 27.41], [-2.21, -5.69, 25.94], [-7.04, -5.69, 36.21], [-5.11, -4.78, 34.74], [-7.04, -5.69, 33.27], [-5.11, -4.78, 31.81], [-7.04, -5.69, 30.34], [-5.11, -4.78, 28.87], [-7.04, -5.69, 27.41], [-5.11, -4.78, 25.94], [-9.94, -4.78, 36.21], [-8.01, -3.87, 34.74], [-9.94, -4.78, 33.27], [-8.01, -3.87, 31.81], [-9.94, -4.78, 30.34], [-8.01, -3.87, 28.87], [-9.94, -4.78, 27.41], [-8.01, -3.87, 25.94], [-5.11, -9.33, 36.21], [-3.18, -8.42, 34.74], [-5.11, -9.33, 33.27], [-3.18, -8.42, 31.81], [-5.11, -9.33, 30.34], [-3.18, -8.42, 28.87], [-5.11, -9.33, 27.41], [-3.18, -8.42, 25.94]], "relaxed_positions_A": [[-5.8, -3.14, 7.6], [-7.73, -4.24, 6.99], [-7.73, -5.46, 9.01], [-5.8, -1.36, 9.11], [-5.79, -2.75, 11.05], [-7.73, -4.12, 11.01], [-7.73, -5.46, 12.95], [-5.8, -1.37, 12.95], [-5.8, -2.73, 14.89], [-7.73, -4.1, 14.89], [-7.73, -5.46, 16.82], [-5.8, -1.37, 16.82], [-5.8, -2.73, 18.75], [-7.73, -4.1, 18.75], [-7.68, -5.63, 20.57], [-5.81, -1.33, 20.69], [-5.83, -2.9, 22.44], [-7.7, -4.3, 22.45], [-7.15, -5.62, 24.39], [-5.9, -2.8, 24.81], [-5.8, 2.33, 7.6], [-7.73, 1.22, 6.99], [-7.73, 0.0, 9.01], [-5.8, 4.1, 9.11], [-5.79, 2.72, 11.05], [-7.73, 1.34, 11.01], [-7.73, 0.0, 12.95], [-9.66, -6.83, 12.95], [-5.8, 2.73, 14.89], [-7.73, 1.37, 14.89], [-7.73, 0.0, 16.82], [-9.66, -6.83, 16.82], [-5.8, 2.73, 18.75], [-7.73, 1.37, 18.75], [-7.76, -0.03, 20.6], [-5.81, 4.07, 20.72], [-5.95, 2.68, 22.66], [-7.91, 1.44, 22.37], [-8.03, 0.64, 24.54], [-6.89, 3.46, 24.82], [-1.94, -3.14, 7.6], [-3.87, -4.24, 6.99], [-3.86, -5.46, 9.01], [-1.93, -1.36, 9.11], [-1.93, -2.75, 11.05], [-3.86, -4.12, 11.01], [-3.86, -5.46, 12.95], [-1.93, -1.37, 12.95], [-1.93, -2.73, 14.89], [-3.86, -4.1, 14.89], [-3.86, -5.46, 16.82], [-1.93, -1.37, 16.82], [-1.93, -2.73, 18.75], [-3.86, -4.1, 18.75], [-3.89, -5.55, 20.66], [-1.91, -1.14, 20.56], [-1.95, -2.43, 22.45], [-3.75, -3.94, 22.35], [-3.19, -4.01, 24.6], [-2.34, -1.29, 24.63], [-5.8, -8.6, 7.6], [-3.87, 1.22, 6.99], [-3.86, 0.0, 9.01], [-5.8, -6.83, 9.11], [-5.79, -8.21, 11.05], [-3.86, 1.34, 11.01], [-3.86, 0.0, 12.95], [-5.8, -6.83, 12.95], [-5.8, -8.2, 14.89], [-3.86, 1.37, 14.89], [-3.86, 0.0, 16.82], [-5.8, -6.83, 16.82], [-5.8, -8.2, 18.75], [-3.86, 1.37, 18.75], [-3.9, 0.1, 20.76], [-5.77, -7.01, 20.86], [-5.84, -8.16, 23.16], [-4.03, 1.27, 22.88], [-5.16, -0.21, 24.52], [-4.19, -6.41, 24.92], [-9.66, -3.14, 7.6], [-3.87, -9.7, 6.99], [-3.86, -10.92, 9.01], [-9.66, -1.36, 9.11], [-9.66, -2.75, 11.05], [-3.86, -9.59, 11.01], [0.0, 0.0, 12.95], [-9.66, -1.37, 12.95], [-9.66, -2.73, 14.89], [-3.86, -9.56, 14.89], [0.0, 0.0, 16.82], [-9.66, -1.37, 16.82], [-9.66, -2.73, 18.75], [-3.86, -9.56, 18.75], [-11.51, -5.35, 20.76], [-9.65, -1.38, 20.65], [-9.51, -2.7, 22.56], [-3.74, -9.52, 22.81], [-9.9, -4.87, 24.51], [-8.95, -1.9, 24.74], [-4.13, 2.56, 36.38], [-6.06, -7.45, 34.91], [-4.13, 2.56, 33.45], [-6.06, -7.45, 31.98], [-4.13, 2.56, 30.5], [-6.06, -7.45, 29.0], [-4.12, 2.56, 27.53], [-6.05, -7.44, 25.96], [-7.03, 3.47, 36.38], [-8.96, -6.54, 34.91], [-7.03, 3.47, 33.45], [-8.96, -6.54, 31.98], [-7.03, 3.48, 30.49], [-8.96, -6.54, 29.02], [-7.04, 3.48, 27.52], [-8.94, -6.56, 26.1], [-2.2, -1.08, 36.38], [-0.27, -0.17, 34.91], [-2.2, -1.08, 33.45], [-0.27, -0.17, 31.98], [-2.2, -1.08, 30.5], [-0.27, -0.16, 29.0], [-2.21, -1.07, 27.55], [-0.38, -0.24, 25.97], [-5.1, -0.17, 36.38], [-3.17, 0.74, 34.91], [-5.1, -0.17, 33.45], [-3.17, 0.74, 31.98], [-5.1, -0.16, 30.5], [-3.16, 0.75, 29.01], [-5.07, -0.16, 27.51], [-3.11, 0.73, 25.98], [-8.0, 0.74, 36.38], [-6.06, 1.65, 34.91], [-8.0, 0.74, 33.45], [-6.06, 1.65, 31.98], [-7.99, 0.74, 30.5], [-6.06, 1.65, 29.03], [-8.0, 0.73, 27.54], [-6.1, 1.64, 26.14], [-3.17, -3.81, 36.38], [-1.24, -2.9, 34.91], [-3.17, -3.81, 33.45], [-1.24, -2.9, 31.98], [-3.17, -3.81, 30.5], [-1.23, -2.9, 29.02], [-3.17, -3.81, 27.56], [-1.22, -2.9, 26.04], [-6.06, -2.9, 36.38], [-4.13, -1.99, 34.91], [-6.06, -2.9, 33.45], [-4.13, -1.99, 31.98], [-6.07, -2.9, 30.51], [-4.13, -1.99, 29.04], [-6.07, -2.89, 27.59], [-4.11, -2.0, 26.14], [-8.96, -1.99, 36.38], [-7.03, -1.08, 34.91], [-8.96, -1.99, 33.45], [-7.03, -1.08, 31.98], [-8.97, -1.99, 30.51], [-7.02, -1.08, 29.04], [-8.95, -1.99, 27.59], [-7.03, -1.12, 26.08], [-4.13, -6.54, 36.38], [-2.2, -5.63, 34.91], [-4.13, -6.54, 33.45], [-2.2, -5.63, 31.98], [-4.14, -6.54, 30.49], [-2.2, -5.63, 29.04], [-4.14, -6.54, 27.53], [-2.18, -5.69, 26.14], [-7.03, -5.63, 36.38], [-5.1, -4.72, 34.91], [-7.03, -5.63, 33.45], [-5.1, -4.72, 31.98], [-7.03, -5.63, 30.49], [-5.1, -4.72, 29.04], [-7.03, -5.63, 27.51], [-5.17, -4.66, 26.14], [-9.93, -4.72, 36.38], [-8.0, -3.81, 34.91], [-9.93, -4.72, 33.45], [-8.0, -3.81, 31.98], [-9.93, -4.72, 30.49], [-8.0, -3.82, 29.02], [-9.94, -4.72, 27.48], [-7.98, -3.72, 26.03], [-5.1, -9.27, 36.38], [-3.17, -8.36, 34.91], [-5.1, -9.27, 33.45], [-3.17, -8.36, 31.98], [-5.1, -9.27, 30.49], [-3.17, -8.36, 29.02], [-5.1, -9.27, 27.5], [-3.11, -8.31, 26.03]], "largest_force_eV_per_A": 0.068}, "notes_on_the_results": {"warnings": ["The joined cell has rearranged, moving an atom of Al in AlP by 1.8 Å, and another search could end elsewhere.", "The crystals have begun to react or mix, and the values include that. These atoms have lost at least half of their shortest bonds to their own crystal, and are bonded to the other: 1 Al of AlP (from P to Cr)."]}, "run_times": ["structure search with the learned potential PET-MAD and D3 (196 atoms): 384 s on 16 vCPUs (AMD EPYC).", "r²SCAN+rVV10 potentials and edges of a bulk crystal in our DFT code (2 atoms): 12 s on 16 vCPUs (AMD EPYC).", "HSE06 band edges of a bulk crystal in our DFT code (2 atoms): 4 s on 16 vCPUs (AMD EPYC).", "r²SCAN+rVV10 relaxation of a slab in our DFT code, 3 runs (96 to 196 atoms): 26 to 1,766 s each on 16 vCPUs (AMD EPYC).", "r²SCAN+rVV10 single point of a slab in our DFT code (196 atoms): 403 s on 60 vCPUs (Intel Xeon).", "r²SCAN+rVV10 single point of a slab in our DFT code, 2 runs (96 to 100 atoms): 67 to 191 s each on 16 vCPUs (AMD EPYC, Intel Xeon)."]}